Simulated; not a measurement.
{"formula": "C3H8CaNO7P", "space_group": "P2_1", "property": "electronic permittivity and Born charges", "method": {"name": "HSE06 perturbation theory, with the ions held, on the structure from r²SCAN+rVV10", "program": "dft", "known_error": "In our tests of HSE06 on 19 crystals without moments, the electronic permittivity was typically 2% from the measured one, and at worst 35% too low, but no tested crystal was molecular or hydrogen-bonded."}, "notes": ["The indices and the reflectance, at normal incidence, hold well below the gap and above the vibrations, and the polarisability is by Clausius and Mossotti's relation. A single permittivity is a mean over directions, and the single index and the reflectance follow from the mean electronic permittivity. The principal indices are listed lowest first, and the birefringence is their spread.", "Tensors have x along a and y in the plane of a and b, and a Born tensor is that of the atom at its site's listed position, with a row for each direction of the field. An element's sites are numbered in the structure's order.", "The structure's stability wasn't tested in HSE06.", "The remaining notes are on the crystal's structure and ground state.", "The gap in r²SCAN+rVV10 is typically 20 to 30% too narrow, by our tests."], "values": {"electronic_permittivity": 2.48, "refractive_index": 1.58, "principal_refractive_indices": [1.539, 1.581, 1.607], "birefringence": 0.068, "reflectance_below_the_gap": 0.05, "electronic_polarisability_Å3_per_formula_unit": 14.9, "electronic_permittivity_tensor": [[2.42, 0, -0.09], [0, 2.5, 0], [-0.09, 0, 2.54]], "born_charges_e": [{"site": "Ca", "mean": 2.57, "tensor": [[2.55, 0.09, 0.14], [0.2, 2.59, -0.15], [-0.04, -0.13, 2.58]]}, {"site": "C1", "mean": 1.75, "tensor": [[0.83, -0.42, -0.73], [-0.56, 2.56, -0.57], [-0.45, -0.64, 1.87]]}, {"site": "C2", "mean": 0.1, "tensor": [[-0.16, 0.01, 0.28], [0.08, 0.14, -0.38], [0.47, -0.4, 0.31]]}, {"site": "C3", "mean": 0.61, "tensor": [[0.93, 0.26, -0.39], [0.33, 0.39, -0.41], [-0.45, -0.22, 0.52]]}, {"site": "P", "mean": 3.3, "tensor": [[3.32, 0.25, -0.02], [0.12, 3.15, 0.1], [-0.1, -0.2, 3.43]]}, {"site": "O1", "mean": -1.44, "tensor": [[-0.93, 0.5, 0.27], [0.67, -2.4, -0.27], [0.09, 0.14, -1.0]]}, {"site": "O2", "mean": -1.53, "tensor": [[-0.75, -0.04, 0.36], [-0.1, -1.83, 0.76], [0.4, 0.38, -2.0]]}, {"site": "O3", "mean": -1.7, "tensor": [[-1.43, -0.27, -0.51], [-0.23, -1.59, -0.34], [-0.43, -0.25, -2.08]]}, {"site": "O4", "mean": -1.71, "tensor": [[-1.78, -0.02, 0.53], [-0.07, -1.16, 0.18], [0.64, 0.16, -2.17]]}, {"site": "O5", "mean": -1.12, "tensor": [[-1.05, 0.07, 0.13], [0.01, -0.93, -0.01], [0.01, -0.07, -1.39]]}, {"site": "O6", "mean": -1.67, "tensor": [[-2.02, -0.3, -0.2], [-0.34, -1.36, -0.03], [-0.2, -0.02, -1.65]]}, {"site": "O7", "mean": -1.42, "tensor": [[-1.34, -0.4, 0.43], [-0.35, -1.79, 0.42], [0.34, 0.52, -1.14]]}, {"site": "N", "mean": -0.71, "tensor": [[-0.49, 0.01, 0.12], [-0.02, -0.68, 0.01], [0.18, -0.07, -0.95]]}, {"site": "H1", "mean": 0.41, "tensor": [[0.58, -0.14, -0.04], [-0.1, 0.35, 0.03], [-0.02, 0.01, 0.31]]}, {"site": "H2", "mean": 0.64, "tensor": [[0.36, -0.14, -0.27], [-0.11, 0.34, 0.25], [-0.4, 0.54, 1.23]]}, {"site": "H3", "mean": 0.13, "tensor": [[0.2, -0.03, -0.05], [-0.02, 0.14, 0.04], [-0.05, 0.08, 0.04]]}, {"site": "H4", "mean": 0.52, "tensor": [[0.27, 0.19, -0.04], [0.15, 1.07, -0.05], [-0.04, -0.03, 0.23]]}, {"site": "H5", "mean": 0.6, "tensor": [[0.42, 0.07, -0.3], [0.03, 0.43, -0.22], [-0.18, -0.21, 0.97]]}, {"site": "H6", "mean": 0.04, "tensor": [[0.04, -0.02, 0.06], [-0.01, 0.02, 0.04], [0.04, 0.06, 0.07]]}, {"site": "H7", "mean": 0.07, "tensor": [[0.04, -0.04, 0.04], [-0.06, 0.08, 0.05], [-0.02, -0.01, 0.08]]}, {"site": "H8", "mean": 0.55, "tensor": [[0.41, 0.04, 0.18], [0.06, 0.48, 0.19], [0.22, 0.24, 0.75]]}]}, "structure": {"cell": {"a": 5.49, "b": 12.517, "c": 5.684, "beta": 104.91}, "sites": [["Ca", "2a", 0.0508, -0.0031, 0.0412], ["C", "2a", 0.1359, 0.2407, 0.8341], ["C", "2a", 0.2191, 0.207, 0.6104], ["C", "2a", 0.4935, 0.7141, 0.3301], ["P", "2a", 0.367, 0.5508, 0.5766], ["O", "2a", 0.0513, 0.3326, 0.8406], ["O", "2a", 0.1659, 0.1728, 0.0028], ["O", "2a", 0.1805, 0.5026, 0.3567], ["O", "2a", 0.2754, 0.5518, 0.8062], ["O", "2a", 0.3617, 0.9298, 0.8511], ["O", "2a", 0.3738, 0.0002, 0.3904], ["O", "2a", 0.3921, 0.6784, 0.5245], ["N", "2a", 0.0943, 0.2749, 0.3998], ["H", "2a", 0.0973, 0.7713, 0.6231], ["H", "2a", 0.1309, 0.2431, 0.2411], ["H", "2a", 0.1591, 0.125, 0.5643], ["H", "2a", 0.1466, 0.3548, 0.4194], ["H", "2a", 0.3622, 0.9512, 0.6845], ["H", "2a", 0.434, 0.7972, 0.2963], ["H", "2a", 0.417, 0.6678, 0.1638], ["H", "2a", 0.5106, 0.9636, 0.9568]], "relaxed_in": "r²SCAN+rVV10", "starting_structure": "a measured one from the Crystallography Open Database"}, "ground_state": {"method": "r²SCAN+rVV10", "program": "dft", "energy_above_hull_meV_per_atom": 98, "magnetic_order": "none"}, "run_times": {"this_property": ["HSE06 single point (42 atoms, 8 k-points): 14 s on 16 vCPUs (AMD EPYC).", "HSE06 DFPT permittivity and Born charges with their ground state (42 atoms, 8 k-points, further k-points of its own for the field's response): 56 s on 16 vCPUs (AMD EPYC).", "Together these used 19 vCPU-minutes."]}}